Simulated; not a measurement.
{"formula": "Ba2PtAu3", "space_group": "Pmm2", "property": "relaxed structure and formation energy", "method": {"name": "r²SCAN", "program": "our DFT code", "known_error": "On alloys and other crystals with few anions or none in our tests, it missed measured formation enthalpies by 0.05 eV per atom and volumes by 1.5% on average. Its competing phases and elements may have used any of our builds. Put on one zero, their energies agreed within 0.13 meV per atom in nine of ten, but about one magnetic run in fifty ended in another state."}, "notes": ["A learned potential took the relaxation's first steps, and DFT finished it. No distortion of lower symmetry was looked for, except any that an order of spins or orbitals brings, so the crystal may be unstable against one.", "The values with spin–orbit coupling rest on a further run, with no atom moved. All the others leave it out. In our tests on six compounds, our DFT code and VASP differed by 0.01 eV per atom on average in the coupling's effect on the formation energy.", "The hull is built from a list of measured and predicted phases of these elements, in the same method. Most of those were relaxed by a learned potential and then loosely by DFT, which in a few left the potential's cell as it was.", "In our tests the cohesive energies of 22 transition metals missed by 0.4 eV per atom on average, and a compound carries its elements' errors in proportion.", "The states at the Fermi level are averaged over about 0.1 eV.", "A label such as Ba1 counts that element's sites, in the structure's order.", "The formation energy is relative to bcc Ba, fcc Pt and fcc Au.", "Our list of phases has no other structure of this formula, so none was compared."], "values": {"formation_energy_eV_per_atom": -0.789, "energy_above_hull_meV_per_atom": 40, "cohesive_energy_eV_per_atom": 4.13, "band_gap_eV": 0.0, "states_at_fermi_level_per_eV_per_atom": 0.33, "unenhanced_sommerfeld_coefficient_mJ_per_K2_per_mol_of_atoms": 0.77, "density_g_per_cm3": 10.55, "volume_Å3_per_atom": 27.82, "magnetic_order": "none", "formation_energy_with_spin_orbit_eV_per_atom": -0.764, "band_gap_with_spin_orbit_eV": 0.0, "states_at_fermi_level_with_spin_orbit_per_eV_per_atom": 0.34, "dimensions_of_bonding": 3, "is_polar": true, "nearest_neighbours_Å": {"Pt–Au": 2.7, "Au–Au": 2.77, "Ba–Au": 3.38, "Ba–Pt": 3.38}, "neighbours": {"Ba1": "2 Pt at 3.38 Å and 10 Au (4 at 3.45, 4 at 3.51 and 2 at 3.62 Å)", "Ba2": "8 Au (2 at 3.38, 4 at 3.48 and 2 at 3.55 Å) and 4 Pt at 3.46 Å", "Pt": "3 Au at 2.70 Å and 6 Ba (2 at 3.38 and 4 at 3.46 Å)", "Au1": "1 Pt at 2.70 Å, 2 Au at 2.77 Å and 6 Ba (4 at 3.48 and 2 at 3.62 Å)", "Au2": "2 Pt at 2.70 Å, 1 Au at 2.77 Å and 6 Ba (2 at 3.38 and 4 at 3.45 Å)", "Au3": "3 Au at 2.77 Å and 6 Ba (4 at 3.51 and 2 at 3.55 Å)"}, "lowest_mixture_of_other_formulas": [{"formula": "BaAu2", "space_group": "P6/mmm", "share_of_atoms": 0.75, "formation_energy_eV_per_atom": -0.816, "structure_is_from": "the Materials Project"}, {"formula": "BaPt2", "space_group": "Fd-3m", "share_of_atoms": 0.25, "formation_energy_eV_per_atom": -0.863, "structure_is_from": "the Materials Project"}], "energy_above_that_mixture_meV_per_atom": 40}, "structure": {"cell": {"a": 4.294, "b": 4.734, "c": 8.212}, "sites": [["Ba", "1a", 0, 0, 0], ["Ba", "1b", 0, 0.5, 0.4773], ["Pt", "1c", 0.5, 0, 0.3172], ["Au", "1c", 0.5, 0, 0.6458], ["Au", "1d", 0.5, 0.5, 0.1591], ["Au", "1d", 0.5, 0.5, 0.8218]], "relaxed_in": "r²SCAN", "before_relaxation": {"source": "a calculated one from the Alexandria database", "space_group": "Pmm2", "cell": {"a": 4.328, "b": 4.783, "c": 8.329}, "sites": [["Ba", "1a", 0, 0, 0], ["Ba", "1b", 0, 0.5, 0.4759], ["Pt", "1c", 0.5, 0, 0.3174], ["Au", "1c", 0.5, 0, 0.6443], ["Au", "1d", 0.5, 0.5, 0.1584], ["Au", "1d", 0.5, 0.5, 0.8212]]}}, "notes_on_the_results": {"notes": ["No lower state came from starting with parallel or opposed spins."]}, "run_times": {"relaxation_and_ground_state": ["The learned potential PET-MAD, first guess at the structure, which DFT may not use (6 atoms): 11 s on 4 vCPUs (AMD EPYC).", "Our DFT code, r²SCAN single point, 12 runs: from 9 s (6 atoms, 180 k-points, light settings) to 38 s (12 atoms, 112 k-points, spin-polarised, light settings) on 4 vCPUs (AMD EPYC), summing to 4.1 min.", "Our DFT code, r²SCAN single point (12 atoms, 128 k-points, spin-polarised, light settings): 15 s on 16 vCPUs (AMD EPYC).", "Our DFT code, r²SCAN relaxation (6 atoms, 252 k-points, 5 steps): 25 s on 4 vCPUs (AMD EPYC).", "Our DFT code, r²SCAN single point with band energies (6 atoms, 280 k-points, bands at 254 k-points): 10 s on 16 vCPUs (AMD EPYC).", "Our DFT code, r²SCAN single point with density of states (6 atoms, 108 k-points, 864-point k-mesh for the density of states): 34 s on 4 vCPUs (AMD EPYC).", "Our DFT code, r²SCAN+SOC single point with density of states (6 atoms, 108 k-points, 864-point k-mesh for the density of states): 29 s on 16 vCPUs (AMD EPYC).", "Together these used 35 vCPU-minutes."]}}